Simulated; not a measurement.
{"formula": "La2PtZn3Ga4", "space_group": "P-4m2", "property": "optical response and colour of a metal", "method": {"name": "r²SCAN", "program": "dft", "known_error": "In our tests on 21 metals, its reflectance near 633 nm missed the measured one by 4 percentage points in the median, but by 19 to 28 in copper, TiN and AuAl₂, and in an earlier test by 38 in VN."}, "notes": ["The spectrum is that of independent particles, without local fields or spin–orbit coupling. The free electrons' damping isn't calculated, but taken as 0.1 eV. The transitions between bands are smeared by 0.1 eV, and their lifetimes, which would smooth peaks and dips, are left out.", "A reflectance is a flat surface's at normal incidence, and the colour is that of its mirror reflection in daylight. They and ε are means over polarisations. The film is free-standing and has that mean ε, and the sunlight is AM1.5G. The sphere is far smaller than the wavelength, and a value for a range is a mean over photon energy.", "r²SCAN misplaces the f levels of La, so the transitions from or to them are unreliable.", "The lowest plasmon is taken as the first energy at which ε₁ rises through zero with an ε₂ under 2, or under 5 if that zero is sharp. The strongest peak of energy loss can lie far higher. Over 8 eV ε₁ often grazes zero, so the plasmon can be many eV wide, and another zero could have counted. Its energy hasn't been tested against measurement."], "values": {"unscreened_plasma_energy_of_free_electrons_eV": 4.7, "least_unscreened_plasma_energy_over_polarisations_eV": 4.24, "polarisation_of_plasmon_and_onset": "across c", "lowest_plasmon_eV": 13.31, "interband_onset_eV": null, "reflectance_percent": {"450 nm": 54, "550 nm": 57, "633 nm": 59, "650 nm": 59}, "permittivity_at_633_nm": {"ε1": -5.6, "ε2": 22}, "interband_ε2": {"0.5 eV": 72, "0.75 eV": 39, "1 eV": 29, "1.25 eV": 21, "1.5 eV": 27, "2 eV": 21, "3 eV": 11, "5 eV": 8.6}, "plasmonic_quality_−ε1/ε2_at_633_nm": 0.26, "colour_CIELAB": {"L*": 80, "a*": 0, "b*": 3, "C*": 3}, "sunlight_absorbed_by_an_opaque_piece_percent": 38, "daylight_through_a_10_nm_film_percent": 23, "width_of_hyperbolic_range_eV": 0.0, "absorption_of_a_small_sphere_in_water_um2_per_um3": {"400 to 700 nm": 17, "700 to 1350 nm": 5.6}, "mean_interband_ε2_from_800_to_2500_nm": 33}, "structure": {"cell": {"a": 4.314, "c": 10.478}, "sites": [["La", "2g", 0, 0.5, 0.2476], ["Pt", "1a", 0, 0, 0], ["Zn", "1b", 0.5, 0.5, 0], ["Zn", "2g", 0, 0.5, 0.6332], ["Ga", "1c", 0.5, 0.5, 0.5], ["Ga", "1d", 0, 0, 0.5], ["Ga", "2g", 0, 0.5, 0.8715]], "relaxed_in": "r²SCAN", "starting_structure": "a calculated one from the Alexandria database"}, "ground_state": {"method": "r²SCAN", "program": "dft", "energy_above_hull_meV_per_atom": 44, "magnetic_order": "none"}, "notes_on_the_results": {"notes": ["The free electrons' plasma energy is 4.70 eV (4.9 across c and 4.2 along c). The plasmon is given for light polarised across c, where the crystal conducts best. That polarisation's ε₁ first rises through zero at 1.26 eV, but with an ε₂ of 24 that is too damped to count as a plasmon. The lowest zero that is sharp, or has little loss, is the plasmon at 13.31 eV.", "For light polarised across c, the ε₂ of the transitions between bands is already over 1 at 0.3 eV, the lowest energy that is looked at, so no onset is given. A clear window, in which it stays under 1 just above the plasmon, is looked for only where the plasmon lies under 5 eV.", "At 633 nm, by axis, ε is −8.2 + 26i across c and −0.50 + 14i along c. Depending on the polarisation, it reflects 64% across c and 48% along c, a contrast of 16 points.", "The absorption of a small sphere of it in water has no strong, clear peak between 0.5 and 5 eV, but rises to 62 μm² per μm³ by 5 eV. The sphere's plasmon needs ε₁ near −3.5 and a small ε₂.", "From 2.73 eV to 3.85 eV, ε₁ is negative for one polarisation and positive for another, and that is the widest of several such stretches. But to count as hyperbolic it has to be larger in size than ε₂ in both, and no such range is 0.05 eV wide. Within that stretch it comes nearest at 2.96 eV, where ε is −4.2 + 11i across c and 1.3 + 12i along c."]}, "run_times": {"this_property": ["r²SCAN single point with independent-particle optics (10 atoms, 294 k-points, 147-point k-mesh for the optics, 152 bands, k·p interpolation between the k-points): 58 s on 4 vCPUs (AMD EPYC)."]}}